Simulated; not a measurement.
{"formula": "Y2Zn3Ge", "space_group": "Fmmm", "property": "optical response and colour of a metal", "method": {"name": "r²SCAN", "program": "dft", "known_error": "In our tests on 21 metals, its reflectance near 633 nm missed the measured one by 4 percentage points in the median, but by 19 to 28 in copper, TiN and AuAl₂, and in an earlier test by 38 in VN."}, "notes": ["The spectrum is that of independent particles, without local fields or spin–orbit coupling. The free electrons' damping isn't calculated, but taken as 0.1 eV. The transitions between bands are smeared by 0.1 eV, and their lifetimes, which would smooth peaks and dips, are left out.", "A reflectance is a flat surface's at normal incidence, and the colour is that of its mirror reflection in daylight. They and ε are means over polarisations. The film is free-standing and has that mean ε, and the sunlight is AM1.5G. The sphere is far smaller than the wavelength, and a value for a range is a mean over photon energy. The dip is the lowest clear local minimum from 390 to 750 nm, and its place is only rough.", "The lowest plasmon is taken as the first energy at which ε₁ rises through zero with an ε₂ under 2, or under 5 if that zero is sharp. The strongest peak of energy loss can lie far higher. Over 8 eV ε₁ often grazes zero, so the plasmon can be many eV wide, and another zero could have counted. Its energy hasn't been tested against measurement."], "values": {"unscreened_plasma_energy_of_free_electrons_eV": 3.56, "least_unscreened_plasma_energy_over_polarisations_eV": 3.06, "polarisation_of_plasmon_and_onset": "along a", "lowest_plasmon_eV": 14.19, "interband_onset_eV": null, "reflectance_percent": {"450 nm": 42, "550 nm": 44, "633 nm": 50, "650 nm": 51}, "permittivity_at_633_nm": {"ε1": -1.5, "ε2": 14}, "dip_in_reflectance": {"wavelength_nm": 510, "reflectance_percent": 41}, "interband_ε2": {"0.5 eV": 54, "0.75 eV": 30, "1 eV": 17, "1.25 eV": 16, "1.5 eV": 24, "2 eV": 13, "3 eV": 12, "5 eV": 9.5}, "plasmonic_quality_−ε1/ε2_at_633_nm": 0.11, "colour_CIELAB": {"L*": 73, "a*": 4, "b*": 3, "C*": 5}, "sunlight_absorbed_by_an_opaque_piece_percent": 46, "daylight_through_a_10_nm_film_percent": 35, "width_of_hyperbolic_range_eV": 0.0, "absorption_of_a_small_sphere_in_water_um2_per_um3": {"400 to 700 nm": 18, "700 to 1350 nm": 6.9}, "mean_interband_ε2_from_800_to_2500_nm": 26}, "structure": {"cell": {"a": 7.387, "b": 8.637, "c": 14.954}, "sites": [["Y", "8f", 0.25, 0.25, 0.25], ["Y", "8g", 0.249, 0, 0], ["Zn", "8i", 0, 0, 0.1651], ["Zn", "16m", 0, 0.2492, 0.0823], ["Ge", "8i", 0, 0, 0.3333]], "relaxed_in": "r²SCAN", "starting_structure": "a calculated one from the Alexandria database"}, "ground_state": {"method": "r²SCAN", "program": "dft", "energy_above_hull_meV_per_atom": 20, "magnetic_order": "none"}, "notes_on_the_results": {"notes": ["The free electrons' plasma energy is 3.56 eV (4.0 along a, 3.6 along b and 3.1 along c). The plasmon is given for light polarised along a, where the crystal conducts best. That polarisation's ε₁ first rises through zero at 2.25 eV, but with an ε₂ of 13 that is too damped to count as a plasmon. The lowest zero that is sharp, or has little loss, is the plasmon at 14.19 eV.", "Up to 8 eV, the mean ε₂ of the transitions between bands has a local peak of 24 at 1.5 eV. For light polarised along a, the ε₂ of the transitions between bands is already over 1 at 0.3 eV, the lowest energy that is looked at, so no onset is given. A clear window, in which it stays under 1 just above the plasmon, is looked for only where the plasmon lies under 5 eV.", "The absorption of a small sphere of it in water has no strong, clear peak between 0.5 and 5 eV, but rises to 59 μm² per μm³ by 5 eV. The sphere's plasmon needs ε₁ near −3.5 and a small ε₂.", "From 2.50 eV to 4.33 eV, ε₁ is negative for one polarisation and positive for another, and that is the widest of several such stretches. But to count as hyperbolic it has to be larger in size than ε₂ in both, and no such range is 0.05 eV wide. Within that stretch it comes nearest at 4.03 eV, where ε is −1.7 + 9.9i along a, 2.2 + 13i along b and −0.52 + 13i along c."]}, "run_times": {"this_property": ["r²SCAN single point with independent-particle optics (12 atoms, 256 k-points, 163 bands, k·p interpolation between the k-points): 2.9 min on 4 vCPUs (AMD EPYC)."]}}